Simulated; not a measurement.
{"formula": "Y2Ru3Ir", "space_group": "R-3m", "property": "electric field gradients and quadrupole couplings", "method": {"name": "r²SCAN", "program": "dft", "known_error": "These runs use the DFT code's usual PAW data, as the ground state did."}, "notes": ["The gradients are for atoms at rest. Vzz is the tensor's principal value of largest size. A coupling is the size of eQVzz/h, for the isotope's tabulated quadrupole moment Q (Stone, IAEA, INDC(NDS)-0833, 2021).", "Spin–orbit coupling is left out, which can move the gradients at and beside Ir. In our tests it moved some heavy elements' by next to nothing, and Bi's in Bi₂Se₃ by over half.", "The gradients are those of the magnetic state, whose order, uneven filling of the orbitals or slight distortion can give a site a gradient or an asymmetry that the structure's symmetry forbids. Where it makes a site's atoms differ, the largest is given. An NQR line leaves out the hyperfine field of that order, which would split it."], "caution": "Some of these results are doubtful; see the notes after them.", "values": {"sites": {"Y": {"Vzz_1e21_V_per_m2": -0.25, "asymmetry": 0.0}, "Ru": {"Vzz_1e21_V_per_m2": -4.61, "asymmetry": 0.18, "isotope": "101Ru", "quadrupole_coupling_size_MHz": 51.3, "highest_NQR_line_MHz": 15.3}, "Ir": {"Vzz_1e21_V_per_m2": -16.9, "asymmetry": 0.0, "Vzz_axis": "along c", "isotope": "191Ir", "quadrupole_coupling_size_MHz": 334, "highest_NQR_line_MHz": 167}}}, "structure": {"cell": {"a": 5.242, "c": 13.384}, "sites": [["Y", "6c", 0, 0, 0.3768], ["Ru", "9d", 0.5, 0, 0.5], ["Ir", "3a", 0, 0, 0]], "relaxed_in": "r²SCAN", "starting_structure": "a calculated one from the Alexandria database"}, "ground_state": {"method": "r²SCAN", "program": "dft", "energy_above_hull_meV_per_atom": 22, "magnetic_order": "antiferromagnetic", "kind_of_order_is_decided_in_this_method": false}, "notes_on_the_results": {"notes": ["By Löwdin's projections in the DFT code, Ir's d orbitals hold 7.98 electrons, and dxy + dx²−y² − (dxz + dyz)/2 − dz² is +0.24, with z along the axis of Vzz. These counts move charge from anions to cations, so they compare only between sites with like neighbours, and to about 0.03 electron. A positive imbalance makes Vzz more positive, but uneven p orbitals, which aren't counted, often outweigh it.", "The gradient at Ir is less sure than the known error says.", "At Y and Ru, a coarser mesh of k-points may change the gradient by up to a quarter, or by 0.04 × 10²¹ V/m² where it is small.", "The remaining notes are on the crystal's structure and ground state.", "The crystal lies 22 meV per atom above another structure of this formula, one built by analogy with a form of Y₂IrAl₃, in space group P6_3/mmc.", "The magnetic order is undecided, since the lowest states are too close to rank with confidence. Only some starts reach its moments, and DFT often gives such a metal moments that the real one lacks, so this one's may not be real."]}, "run_times": {"this_property": ["r²SCAN single point with electric field gradients (12 atoms, 864 k-points, spin-polarised): 52 s on 16 vCPUs (Intel Xeon).", "r²SCAN single point with electric field gradients on a coarser k-mesh as a check (12 atoms, 500 k-points, spin-polarised): 3.1 min on 4 vCPUs (Intel Xeon).", "r²SCAN single point (12 atoms, 512 k-points, spin-polarised): 26 s on 16 vCPUs (AMD EPYC).", "Together these used 33 vCPU-minutes."]}}